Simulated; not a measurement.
{"formula": "Ba2SrPt4Sn3", "space_group": "P-4m2", "property": "optical response and colour of a metal", "method": {"name": "r²SCAN", "program": "dft", "known_error": "In our tests on 21 metals, its reflectance near 633 nm missed the measured one by 4 percentage points in the median, but by 19 to 28 in copper, TiN and AuAl₂, and in an earlier test by 38 in VN."}, "notes": ["The spectrum is that of independent particles, without local fields or spin–orbit coupling. The free electrons' damping isn't calculated, but taken as 0.1 eV. The transitions between bands are smeared by 0.1 eV, and their lifetimes, which would smooth peaks and dips, are left out.", "A reflectance is a flat surface's at normal incidence, and the colour is that of its mirror reflection in daylight. They and ε are means over polarisations. The film is free-standing and has that mean ε, and the sunlight is AM1.5G. The sphere is far smaller than the wavelength, and a value for a range is a mean over photon energy. The dip is the lowest clear local minimum from 390 to 750 nm, and its place is only rough.", "The lowest plasmon is taken as the first energy at which ε₁ rises through zero with an ε₂ under 2, or under 5 if that zero is sharp. The strongest peak of energy loss can lie far higher. Over 8 eV ε₁ often grazes zero, so the plasmon can be many eV wide, and another zero could have counted. Its energy hasn't been tested against measurement."], "structure": {"cell": {"a": 4.794, "c": 11.172}, "sites": [["Ba", "2g", 0, 0.5, 0.2675], ["Sr", "1a", 0, 0, 0], ["Pt", "1c", 0.5, 0.5, 0.5], ["Pt", "1d", 0, 0, 0.5], ["Pt", "2g", 0, 0.5, 0.8518], ["Sn", "1b", 0.5, 0.5, 0], ["Sn", "2g", 0, 0.5, 0.6125]], "relaxed_in": "r²SCAN", "starting_structure": "a calculated one from the Alexandria database"}, "values": {"unscreened_plasma_energy_of_free_electrons_eV": 3.18, "least_unscreened_plasma_energy_over_polarisations_eV": 2.48, "polarisation_of_plasmon_and_onset": "across c", "lowest_plasmon_eV": 11.6, "interband_onset_eV": null, "reflectance_percent": {"450 nm": 38, "550 nm": 43, "633 nm": 58, "650 nm": 58}, "permittivity_at_633_nm": {"ε1": -5.6, "ε2": 13}, "dip_in_reflectance": {"wavelength_nm": 490, "reflectance_percent": 34}, "interband_ε2": {"0.5 eV": 72, "0.75 eV": 41, "1 eV": 24, "1.25 eV": 16, "1.5 eV": 19, "2 eV": 11, "3 eV": 9.4, "5 eV": 6.1}, "plasmonic_quality_−ε1/ε2_at_633_nm": 0.44, "colour_CIELAB": {"L*": 73, "a*": 12, "b*": 9, "C*": 15}, "sunlight_absorbed_by_an_opaque_piece_percent": 47, "daylight_through_a_10_nm_film_percent": 45, "width_of_hyperbolic_range_eV": 0.0, "absorption_of_a_small_sphere_in_water_um2_per_um3": {"400 to 700 nm": 23, "700 to 1350 nm": 7.6}, "mean_interband_ε2_from_800_to_2500_nm": 30}, "ground_state": {"method": "r²SCAN", "program": "dft", "energy_above_hull_meV_per_atom": 94, "magnetic_order": "none"}, "notes_on_the_results": {"notes": ["The free electrons' plasma energy is 3.18 eV (3.5 across c and 2.5 along c). The plasmon is given for light polarised across c, where the crystal conducts best. That polarisation's ε₁ first rises through zero at 1.32 eV, but with an ε₂ of 9.2 that is too damped to count as a plasmon. The lowest zero that is sharp, or has little loss, is the plasmon at 11.60 eV.", "Up to 8 eV, the mean ε₂ of the transitions between bands has local peaks of 21 at 1.6 eV and 9.9 at 2.8 eV. For light polarised across c, the ε₂ of the transitions between bands is already over 1 at 0.3 eV, the lowest energy that is looked at, so no onset is given. A clear window, in which it stays under 1 just above the plasmon, is looked for only where the plasmon lies under 5 eV.", "At 633 nm, by axis, ε is −2.9 + 13i across c and −11 + 11i along c. Depending on the polarisation, it reflects 52% across c and 69% along c, a contrast of 17 points.", "Between 0.5 and 5 eV, a small sphere of it in water absorbs with its most prominent peak at 2.28 eV, where its cross-section for each volume is 31 μm² per μm³ and ε is −2.9 + 5.0i for the polarisation that absorbs most. By 5 eV that cross-section has risen further, to 66. The sphere's plasmon needs ε₁ near −3.5 and a small ε₂.", "From 4.42 eV to 5.53 eV, ε₁ is negative for one polarisation and positive for another, and that is the widest of several such stretches. But to count as hyperbolic it has to be larger in size than ε₂ in both, and no such range is 0.05 eV wide. Within that stretch it comes nearest at 5.28 eV, where ε is 0.52 + 6.2i across c and −0.79 + 5.1i along c."]}, "run_times": {"this_property": ["r²SCAN single point with independent-particle optics (10 atoms, 256 k-points, 128-point k-mesh for the optics, 181 bands, k·p interpolation between the k-points): 3.1 min on 4 vCPUs (Intel Xeon)."]}}